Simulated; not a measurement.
{"material": "amorphous Al₀.₅La₀.₅O₁.₂₉N₀.₁₄ on 4H-SiC", "family": "amorphous insulators on GaN and silicon carbide", "design": {"channel": "4H-SiC", "host": "Al", "guest": "La", "share": 0.5, "nitrogen": 0.1}, "what": "one cell of amorphous Al₀.₅La₀.₅O₁.₂₉N₀.₁₄", "formula": "Al22La22N6O57", "method": "Quenched from the melt with the learned potential PET-MAD, which also gave the vibrations, and relaxed with its cell in r²SCAN (our DFT code). The gap with vibrations is from one snapshot, so its difference from the gap at rest is noisy. A gap is at Γ. It passes over one filled level for every 20 anions, and up to as many empty ones that are spread over fewer than ten atoms. The optical permittivity is from r²SCAN in VASP.", "check_against_measurements": {"summary": "Barriers for holes were compared with 18 photoemission values from three groups, mostly of simple oxides on GaN. A change of insulator within one group's values was 0.63 eV off, against 1.03 eV for predicting no change, but among the metal oxides alone it was hardly better than predicting no change. Barriers for electrons failed the same check (1.6 eV off, no better than no change), and oxynitrides, the interface's own dipole and the other properties are unchecked.", "properties": {"barrier for holes": {"bar": "missed, with an error in a change of 0.63 eV, where 0.5 was allowed and predicting no change gives 1.03", "least_change_taken_as_resolved": "0.65 eV"}}, "failed": {"barrier for electrons": "an error in a change of 1.63 eV, against a bar of 0.50 and 1.60 for predicting no change"}}, "known_limit": "Against 12 measured cases on GaN and SiC, ten of this method's conduction edges were within about 0.8 eV, as often high as low. MgO's was about 3 eV too low, and that of an oxide of Al and Ti 1.5 eV too high. So a change in the barrier for electrons between insulators was no better than predicting none.", "caveats": ["By our own rule, a cell is partly crystallised if its cations' strongest Bragg peak is over half a perfect crystal's. Glassy ones have 0.15 to 0.4 of it, and some lie between.", "The hybrid's gaps of these glasses can miss those of real films by about 2 eV either way. Silica's is 9.9 eV against a measured 8.9 (Afanas'ev and Stesmans, 2000), and MgO's barriers on GaN are 2.3 eV for holes and 0.1 for electrons, against a measured 1.2 and 2.8 (Supardan and colleagues, 2019)."], "quench_ps": 13.8, "partly_crystallised": false, "density_g_cm3": 4.727, "optical_permittivity_zz": 3.546, "gap_ev": {"r2scan": 3.24, "hse06": 4.095, "dielectric_dependent_pbe0": 5.087, "dielectric_dependent_pbe0_with_vibrations": 5.167}, "cations": {"Al": {"anions_around": 4.045, "median_bond_angstrom": 1.776}, "La": {"anions_around": 6.682, "median_bond_angstrom": 2.507}}, "largest_force_left_ev_angstrom": 0.028, "structure_from_learned_potential": {"lattice_angstrom": [[11.743, 0.0, 0.0], [0.0, 11.743, 0.0], [0.0, 0.0, 11.743]], "sites_fractional": [["O", 0.1909, 0.6731, 0.6587], ["O", 0.3785, 0.6749, 0.7751], ["O", 0.7732, 0.6991, 0.6412], ["La", 0.0492, 0.127, 0.7037], ["O", 0.1974, 0.6994, 0.1423], ["O", 0.9014, 0.6248, 0.2223], ["La", 0.4943, 0.2598, 0.4504], ["La", 0.4004, 0.5894, 0.4144], ["Al", 0.5881, 0.4416, 0.972], ["O", 0.9553, 0.8495, 0.2353], ["Al", 0.5532, 0.8011, 0.453], ["O", 0.3085, 0.3048, 0.9269], ["N", 0.1917, 0.6158, 0.9208], ["La", 0.9371, 0.8385, 0.6113], ["La", 0.2335, 0.8547, 0.7384], ["O", 0.484, 0.3751, 0.2775], ["Al", 0.1329, 0.0173, 0.9425], ["La", 0.7816, 0.624, 0.4284], ["O", 0.4645, 0.7664, 0.9934], ["O", 0.6209, 0.1063, 0.6255], ["Al", 0.6323, 0.7471, 0.6821], ["Al", 0.1371, 0.7298, 0.0066], ["Al", 0.4529, 0.0621, 0.1891], ["O", 0.6056, 0.8881, 0.7132], ["O", 0.4199, 0.5924, 0.2012], ["O", 0.2173, 0.0513, 0.8247], ["Al", 0.7311, 0.34, 0.5337], ["O", 0.631, 0.4729, 0.1112], ["O", 0.1767, 0.8797, 0.9897], ["N", 0.0993, 0.2953, 0.8426], ["Al", 0.1032, 0.6095, 0.5571], ["O", 0.0717, 0.4754, 0.6093], ["O", 0.5284, 0.9443, 0.4836], ["O", 0.5443, 0.6944, 0.5642], ["La", 0.9242, 0.2106, 0.3831], ["O", 0.672, 0.4386, 0.8482], ["Al", 0.2401, 0.3315, 0.7873], ["N", 0.9791, 0.002, 0.9187], ["O", 0.8532, 0.0232, 0.6879], ["Al", 0.8382, 0.0162, 0.8388], ["O", 0.2003, 0.5719, 0.4411], ["O", 0.5334, 0.9444, 0.1423], ["O", 0.6046, 0.5639, 0.3507], ["La", 0.903, 0.1577, 0.0564], ["Al", 0.7655, 0.0909, 0.5824], ["Al", 0.5436, 0.5073, 0.2275], ["Al", 0.1667, 0.2695, 0.9793], ["O", 0.8968, 0.4242, 0.7524], ["O", 0.8066, 0.2343, 0.6067], ["O", 0.5618, 0.2934, 0.9812], ["La", 0.2235, 0.2201, 0.2375], ["O", 0.8634, 0.3096, 0.222], ["Al", 0.9576, 0.8457, 0.9007], ["La", 0.7984, 0.5958, 0.8127], ["O", 0.9207, 0.3649, 0.001], ["O", 0.6099, 0.3619, 0.6166], ["O", 0.1452, 0.1327, 0.0407], ["La", 0.296, 0.5155, 0.0528], ["N", 0.9837, 0.6852, 0.4935], ["O", 0.9789, 0.7467, 0.0165], ["O", 0.4013, 0.4286, 0.5254], ["O", 0.3014, 0.1897, 0.4176], ["La", 0.6557, 0.2719, 0.2013], ["Al", 0.9483, 0.3933, 0.6136], ["O", 0.0433, 0.1197, 0.2533], ["O", 0.4645, 0.5214, 0.9348], ["O", 0.8405, 0.4405, 0.5174], ["O", 0.4302, 0.7826, 0.3672], ["La", 0.6696, 0.2309, 0.7959], ["O", 0.8139, 0.0452, 0.4497], ["Al", 0.4328, 0.2204, 0.9619], ["La", 0.9814, 0.4419, 0.1689], ["O", 0.8152, 0.8565, 0.8566], ["O", 0.7171, 0.0637, 0.9124], ["La", 0.0808, 0.6955, 0.3226], ["O", 0.7521, 0.8169, 0.1112], ["N", 0.6167, 0.6675, 0.815], ["O", 0.1777, 0.8631, 0.3582], ["La", 0.2025, 0.3608, 0.5071], ["La", 0.1136, 0.9497, 0.1998], ["O", 0.2932, 0.4606, 0.7412], ["O", 0.5432, 0.1251, 0.2903], ["Al", 0.4791, 0.6678, 0.8861], ["O", 0.8752, 0.2007, 0.8434], ["La", 0.3135, 0.9748, 0.4508], ["O", 0.0957, 0.3439, 0.3313], ["O", 0.1131, 0.9591, 0.6135], ["O", 0.3212, 0.0052, 0.2392], ["O", 0.0248, 0.2663, 0.5639], ["O", 0.4011, 0.1638, 0.0937], ["Al", 0.9491, 0.333, 0.8583], ["Al", 0.8825, 0.7557, 0.1444], ["La", 0.7047, 0.9597, 0.2842], ["Al", 0.3395, 0.1068, 0.7453], ["O", 0.1637, 0.3633, 0.0966], ["Al", 0.5299, 0.9839, 0.63], ["O", 0.6927, 0.2855, 0.4013], ["La", 0.4967, 0.4998, 0.6961], ["O", 0.6918, 0.7958, 0.3988], ["O", 0.768, 0.1047, 0.1733], ["O", 0.4549, 0.1519, 0.8317], ["La", 0.6375, 0.8794, 0.9612], ["Al", 0.2464, 0.5988, 0.7782], ["O", 0.0306, 0.7966, 0.7818], ["La", 0.3896, 0.7989, 0.1699], ["N", 0.375, 0.9902, 0.6526], ["O", 0.2711, 0.2287, 0.683]]}, "structure_after_r2scan": {"lattice_angstrom": [[11.457, 0.147, -0.285], [0.147, 12.057, -0.124], [-0.285, -0.124, 11.823]], "sites_fractional": [["O", 0.1781, 0.676, 0.6609], ["O", 0.3776, 0.6683, 0.7717], ["O", 0.7776, 0.6965, 0.6521], ["La", 0.044, 0.1303, 0.6975], ["O", 0.202, 0.7243, 0.1466], ["O", 0.9273, 0.6259, 0.1917], ["La", 0.4908, 0.2594, 0.4515], ["La", 0.3999, 0.5899, 0.414], ["Al", 0.5937, 0.4379, 0.9789], ["O", 0.937, 0.8535, 0.2306], ["Al", 0.5504, 0.8021, 0.4494], ["O", 0.314, 0.3059, 0.9313], ["N", 0.1979, 0.6247, 0.9237], ["La", 0.9371, 0.8406, 0.6185], ["La", 0.2383, 0.8591, 0.7371], ["O", 0.472, 0.3727, 0.2771], ["Al", 0.1426, 0.0245, 0.9425], ["La", 0.7719, 0.6221, 0.4556], ["O", 0.4705, 0.7719, 0.9838], ["O", 0.6198, 0.0993, 0.6268], ["Al", 0.6317, 0.7433, 0.6859], ["Al", 0.1481, 0.7428, 0.0049], ["Al", 0.4542, 0.0543, 0.1923], ["O", 0.5996, 0.8813, 0.7201], ["O", 0.4206, 0.5887, 0.1997], ["O", 0.2196, 0.0546, 0.823], ["Al", 0.7304, 0.3331, 0.5366], ["O", 0.6303, 0.4602, 0.1227], ["O", 0.1898, 0.8882, 0.9875], ["N", 0.0996, 0.2951, 0.8413], ["Al", 0.0962, 0.6111, 0.5515], ["O", 0.0669, 0.4826, 0.6045], ["O", 0.5245, 0.9386, 0.4889], ["O", 0.55, 0.6977, 0.558], ["La", 0.9139, 0.205, 0.3744], ["O", 0.678, 0.4355, 0.8585], ["Al", 0.24, 0.3325, 0.7901], ["N", 0.9836, 0.0105, 0.9267], ["O", 0.8536, 0.0227, 0.6887], ["Al", 0.8407, 0.0266, 0.8394], ["O", 0.1929, 0.5756, 0.4372], ["O", 0.5421, 0.9399, 0.1525], ["O", 0.6019, 0.5518, 0.3604], ["La", 0.8963, 0.1606, 0.06], ["Al", 0.7647, 0.0875, 0.5784], ["Al", 0.5417, 0.4966, 0.2342], ["Al", 0.1692, 0.2731, 0.9803], ["O", 0.8973, 0.4196, 0.7531], ["O", 0.8095, 0.2249, 0.6025], ["O", 0.5669, 0.2941, 0.9788], ["La", 0.2238, 0.2187, 0.2358], ["O", 0.8502, 0.3055, 0.2188], ["Al", 0.9623, 0.8598, 0.901], ["La", 0.8017, 0.5869, 0.8235], ["O", 0.9233, 0.3557, 0.0016], ["O", 0.61, 0.3545, 0.6212], ["O", 0.1579, 0.1401, 0.0384], ["La", 0.2979, 0.5133, 0.049], ["N", 0.9735, 0.6911, 0.4867], ["O", 0.989, 0.765, 0.0132], ["O", 0.3975, 0.4342, 0.5273], ["O", 0.2953, 0.1914, 0.4209], ["La", 0.6367, 0.2559, 0.2004], ["Al", 0.951, 0.3958, 0.6165], ["O", 0.0385, 0.1207, 0.239], ["O", 0.471, 0.5251, 0.9384], ["O", 0.8324, 0.4365, 0.524], ["O", 0.4211, 0.779, 0.3659], ["La", 0.6662, 0.2314, 0.7938], ["O", 0.8162, 0.038, 0.4494], ["Al", 0.4397, 0.2169, 0.9624], ["La", 0.9766, 0.4343, 0.1763], ["O", 0.8164, 0.8727, 0.8537], ["O", 0.7199, 0.073, 0.9161], ["La", 0.0776, 0.7109, 0.3235], ["O", 0.7497, 0.8012, 0.0881], ["N", 0.6173, 0.6579, 0.8095], ["O", 0.1645, 0.8809, 0.3592], ["La", 0.1985, 0.3627, 0.5062], ["La", 0.1087, 0.9487, 0.1897], ["O", 0.2857, 0.4613, 0.7493], ["O", 0.5265, 0.1269, 0.3032], ["Al", 0.4828, 0.6652, 0.886], ["O", 0.8737, 0.1987, 0.8369], ["La", 0.3136, 0.9813, 0.4456], ["O", 0.0912, 0.3378, 0.3293], ["O", 0.1041, 0.9586, 0.6179], ["O", 0.3162, 0.006, 0.2308], ["O", 0.0258, 0.2725, 0.5639], ["O", 0.4263, 0.1572, 0.0918], ["Al", 0.9464, 0.3271, 0.8591], ["Al", 0.8886, 0.7535, 0.1275], ["La", 0.7348, 0.9383, 0.276], ["Al", 0.3387, 0.1079, 0.7442], ["O", 0.1676, 0.3659, 0.0982], ["Al", 0.5292, 0.9804, 0.6331], ["O", 0.6902, 0.2793, 0.4026], ["La", 0.4922, 0.4941, 0.7018], ["O", 0.6872, 0.7906, 0.3915], ["O", 0.7702, 0.0997, 0.1845], ["O", 0.4595, 0.1474, 0.8337], ["La", 0.6362, 0.8903, 0.9516], ["Al", 0.2403, 0.6019, 0.7786], ["O", 0.0408, 0.8107, 0.7885], ["La", 0.4024, 0.7933, 0.1648], ["N", 0.3713, 0.9936, 0.6503], ["O", 0.2738, 0.2324, 0.6861]]}, "run_times": ["r²SCAN and HSE06 on the channel's crystal in our DFT code (8 atoms): 8 s on 16 vCPUs (Intel Xeon).", "melt, quench and vibrations of the glass with PET-MAD, 6 runs (107 atoms): 2,384 to 3,358 s each on 4 vCPUs (AMD EPYC).", "r²SCAN relaxation of the glass in our DFT code, 6 runs (107 atoms): 308 to 1,019 s each on 16 vCPUs (AMD EPYC, Intel Xeon).", "levels of the glass in our DFT code, once with HSE06 and twice with dielectric-dependent PBE0, 6 runs (107 atoms): 234 to 487 s each on 16 vCPUs (AMD EPYC, Intel Xeon).", "melt and quench of the insulator on the channel with PET-MAD, 10 runs (277 atoms): 1,356 to 2,266 s each on 16 vCPUs (AMD EPYC).", "r²SCAN relaxation of the stack in our DFT code, 10 runs (373 atoms): 287 to 717 s each on 16 vCPUs (AMD EPYC, Intel Xeon)."]}